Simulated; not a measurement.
{"formula": "Er3CuSiS7", "space_group": "P6_3", "property": "surface energy and band edges", "of": {"face": "(1 0 -1 1)", "terminations": ["half a plane of S, with Er at 0.42 Å beneath it as cut", "S, with half a plane of S at 0.30 Å and Cu at 0.85 Å beneath it as cut"]}, "method": {"name": "r²SCAN on a slab", "program": "our DFT code"}, "notes": ["The cut isn't flat, but goes round some atoms.", "The cut breaks 14.1 Er–S (2.72 to 3.17 Å) and 1.0 Si–S (2.10 Å) bonds per nm², besides 1.0 Cu–Cu (2.85 Å) and 1.0 Er–Cu (3.08 Å) contacts, for the two new faces together.", "The slab's two sides differ, so its energy and stress are their means, and any pair of numbers is in the order of the terminations.", "The slab is bare and stoichiometric. A learned potential (PET-OMat) chose its cut.", "The remaining notes are on the crystal's structure and ground state.", "Er is calculated as trivalent, with its 4f electrons held in the core, so their moment and levels are left out. Its PAW file is pslibrary's, regenerated with an added f projector that was set by agreement with VASP.", "r²SCAN puts Cu's and Ag's filled d levels too high, so such a compound's gap is typically 0.6 to 1.1 eV too narrow, and can close."], "caution": "Some of these results are doubtful; see the notes after them.", "values": {"mean_surface_energy_J_per_m2": null, "ionisation_energy_eV": null, "electron_affinity_eV": null}, "structure": {"cell": {"a": 9.769, "c": 5.693}, "sites": [["Er", "6c", 0.1323, 0.358, 0], ["Cu", "2a", 0, 0, 0.4436], ["Si", "2b", "1/3", "2/3", 0.5891], ["S", "2b", "1/3", "2/3", 0.2196], ["S", "6c", 0.0982, 0.259, 0.4634], ["S", "6c", 0.1048, 0.581, 0.7393]], "relaxed_in": "r²SCAN", "starting_structure": "a calculated one from the Materials Project", "slab": {"atoms": 120, "thickness_A": 23.6, "surface_cell": {"a": 9.77, "b": 11.31, "gamma": 64.4}}}, "ground_state": {"method": "r²SCAN", "program": "our DFT code", "energy_above_hull_meV_per_atom": 0, "magnetic_order_without_4f_moments": "none"}, "notes_on_the_results": {"notes": ["As cut, the slab has an electric field inside, from a polar cut or from charge that passes between its sides, and it wasn't relaxed. Another termination of this face needn't have one. Such a field tilts a slab's levels, and makes its energy depend on its thickness. So its figures are unreliable, and none is given as a value."], "on_the_method": {"known_error": "None applies, since it gives no value."}}, "run_times": {"this_property": ["The learned potential PET-OMat, first guess at the structure, which DFT may not use (24 atoms): 11 s on 4 vCPUs (AMD EPYC).", "The learned potential PET-OMat, screening and relaxations of candidate slabs, 5 runs (at most 128 atoms): from 64 s (1 face) to 8.3 min (13 faces) on 16 vCPUs (AMD EPYC), summing to 15 min.", "Our DFT code, r²SCAN relaxation in a fixed cell, 6 runs (cell with vacuum): from 26 s (48 atoms, 6 k-points, 5 steps) to 79 s (120 atoms, 3 k-points, 6 steps) on 16 vCPUs, summing to 5.9 min.", "Our DFT code, r²SCAN single point, 23 runs: from 12 s (48 atoms, 6 k-points, cell with vacuum) to 15 min (120 atoms, 30 k-points, cell with vacuum) on 16 vCPUs (AMD EPYC), summing to 63 min.", "Our DFT code, r²SCAN single point, 5 runs (24 atoms): from 20 s to 38 s (both of those: 36 k-points) on 4 vCPUs (Intel Xeon), summing to 2.4 min.", "Our DFT code, r²SCAN single point with band energies, 3 runs (bands at 18 k-points, cell with vacuum): from 96 s (72 atoms, 12 k-points) to 5.6 min (120 atoms, 8 k-points) on 16 vCPUs (AMD EPYC), summing to 13 min.", "Our DFT code, r²SCAN single point with band energies (24 atoms, 36 k-points, bands at 1 k-point): 22 s on 4 vCPUs (Intel Xeon).", "Our DFT code, HSE06 single point with band energies (24 atoms, 36 k-points, bands at 4 k-points): 4.3 min on 16 vCPUs (Intel Xeon).", "Our DFT code, HSE06 single point, 3 runs (cell with vacuum): from 24 min (48 atoms, 6 k-points) to 37 min (72 atoms, 3 k-points) on 16 vCPUs (AMD EPYC), summing to 95 min.", "Together these used 52 vCPU-hours.", "These runs were for 9 cuts of its faces together."]}}